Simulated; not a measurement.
{"formula": "Cu2ZnSiTeS3", "space_group": "Cm", "property": "point defect", "of": {"defect": "N on Te's site"}, "method": {"name": "DD-RSH-CAM supercell at one k-point, with the atoms held where r²SCAN left them after a search in PBEsol, and corrected for its size", "program": "VASP 6.6.1, with our DFT code for the band gap and the permittivities, and pydefect 0.10.1 for the correction", "known_error": "Four deep acceptors' levels were 0.4 to 1.2 eV deeper than measured."}, "notes": ["Charges from +1 to −1 were calculated, in a supercell of 48 atoms whose images lie 10.1 Å apart. There, at one mean-value k-point, away from Γ, VASP relaxed eight defect structures with PBEsol, and then, with r²SCAN, the best at each charge that the defect held. A relaxation stops, often at its first step in the second functional, once it is predicted to gain under 4 meV more in the first or 8 meV in the second, and that gain is counted. One that runs out of steps may have up to 50 meV left. The size correction (after Kumagai and Oba) uses a static permittivity of 9.5 to 10.7 by axis.", "VASP then ran DD-RSH-CAM on two of the defect's structures and on the perfect cell, with the atoms held. Those are the states that were stable in r²SCAN or might become so, and the hybrid hasn't tested any other charge. The valence-band top is the perfect cell's highest level, moved by r²SCAN's step from its k-point to the true top, and the gap of 2.2 eV is DD-RSH-CAM's by our DFT code. These values leave out spin–orbit coupling, which hardly changes the ground state's gap. DD-RSH-CAM's share of exact exchange falls from 100% at short range to 13% at long range, which is the inverse of the crystal's electronic permittivity, and is half way between at 0.4 Å. In our tests DD-RSH-CAM gives Cu₂O its measured gap, but makes those of CuCl, CuBr and CuI 0.5 to 0.8 eV too wide.", "Only the nearest neighbours are listed, so longer bonds may be left out.", "A shallow level's depth isn't the hybrid's own, since the model takes its mass and permittivity from the study in r²SCAN.", "The remaining notes are on the crystal's structure and ground state.", "r²SCAN puts Cu's and Ag's filled d levels too high, so such a compound's gap is typically 0.6 to 1.1 eV too narrow, and can close."], "caution": "Some of these results are doubtful; see the notes after them.", "structure": {"cell": {"a": 7.723, "b": 7.565, "c": 6.612, "beta": 124.77}, "sites": [["Cu", "4b", 0, 0.2187, 0], ["Zn", "2a", 0.4912, 0, 0.46], ["Si", "2a", 0.9632, 0, 0.4617], ["Te", "2a", 0.3554, 0, 0.7403], ["S", "2a", 0.8618, 0, 0.7052], ["S", "4b", 0.3581, 0.2681, 0.2246]], "relaxed_in": "r²SCAN", "starting_structure": "a calculated one from the Open Quantum Materials Database"}, "values": {"host_band_gap_eV": 2.16, "stable_charges": [0, -1], "transition_levels": [{"charges": "0/-1", "above_valence_band_eV": 0.11, "below_conduction_band_eV": 2.05, "kind": "shallow acceptor"}]}, "ground_state": {"method": "r²SCAN", "program": "our DFT code", "energy_above_hull_meV_per_atom": 50, "magnetic_order": "none"}, "notes_on_the_results": {"notes": ["As the Fermi level rises through the gap, the defect's charge goes from 0 to −1. (0/−1) is shallow: no deeper state of its hole was found, and a hydrogen-like model with a calculated band mass of 0.81 free-electron masses binds it by roughly 0.11 eV. No positive state was found to be stable in the gap.", "Counting from the valence-band top, the study from r²SCAN's energies, in HSE06's gap of 1.8 eV, has (0/−1) shallow, about 0.11 eV from the valence-band top by a hydrogen-like model.", "At a charge of −1, it has 1 Si at 1.70 Å, 1 Zn at 1.99 Å and 2 Cu at 2.00 Å, where Te had 1 Si at 2.49 Å, 2 Cu at 2.56 Å and 1 Zn at 2.60 Å, and lies 0.4 Å off the site, and 2 Cu atoms have moved 0.8 Å towards the defect's site.", "In DD-RSH-CAM some of the charge is in a band at a charge of 0, so that state is left out.", "At a charge of −1, DD-RSH-CAM leaves a force of 1.0 eV/Å, net of any in the perfect cell, on an atom, so that state might gain up to some tenths of an eV by relaxing.", "These further numbers aren't settled. A state at a charge of 0 isn't counted, since some of the charge is in a band. If it is counted, then by DD-RSH-CAM's own states, at 0 and −1, (0/−1) lies 0.36 eV above the valence-band top. The energy of so spread a hole depends on the cell. At its one k-point, the perfect crystal's highest filled level lies 0.04 eV below the valence-band top, and the hole gains up to 0.24 eV by exchange with itself."]}, "run_times": {"this_property": ["Our DFT code, r²SCAN DFPT permittivity and Born charges with their ground state (8 atoms, 128 k-points, further k-points of its own for the field's response): 36 s on 16 vCPUs (AMD EPYC).", "Our DFT code, RPA@r²SCAN dielectric matrix at one q-point with its ground state (8 atoms, 4 k-points, 662 empty bands, 150 eV screening cutoff): 17 s on 16 vCPUs (AMD EPYC).", "Our DFT code, DD-RSH-CAM single point (8 atoms, 100 k-points): 46 s on 16 vCPUs (AMD EPYC).", "Our DFT code, DD-RSH-CAM's screened stand-in single point with band energies (8 atoms, 100 k-points, bands at 3 k-points): 68 s on 16 vCPUs (AMD EPYC).", "Our DFT code, r²SCAN single point (8 atoms, 60 k-points): 8 s on 4 vCPUs (AMD EPYC).", "Our DFT code, HSE06 single point with band energies (8 atoms, 100 k-points, bands at 3 k-points): 75 s on 16 vCPUs (AMD EPYC).", "Our DFT code, r²SCAN single point with band energies (8 atoms, 128 k-points, bands at 4 k-points): 14 s on 4 vCPUs (AMD EPYC).", "Our DFT code, r²SCAN DFPT Γ-point phonons, permittivity and Born charges with their ground state (8 atoms, 128 k-points, further k-points of its own for the field's response): 55 s on 16 vCPUs (AMD EPYC).", "pydefect, finite-size charge corrections, 8 runs: 2 s each on 4 vCPUs, summing to 16 s.", "Its runs, timed or not, include those on the perfect crystal, and the semilocal search for the defect's structures."]}}